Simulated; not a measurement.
{"formula": "Ca3RuIn3Sn2", "space_group": "P-62m", "property": "electric field gradients and quadrupole couplings", "method": {"name": "r²SCAN", "program": "dft", "known_error": "In our tests on 74 crystals, none a known magnet or with a U, 83 quadrupole couplings lay typically 10% from the measured ones, but small ones can be far off, and in four salts with nearly degenerate d orbitals Fe's Mössbauer splittings were mostly 1.6 to 3 times too large."}, "notes": ["The gradients are for atoms at rest. Vzz is the tensor's principal value of largest size. A coupling is the size of eQVzz/h, for the isotope's tabulated quadrupole moment Q (Stone, IAEA, INDC(NDS)-0833, 2021).", "Spin–orbit coupling is left out, which can move the gradients at and beside In and Sn. In our tests it moved some heavy elements' by next to nothing, and Bi's in Bi₂Se₃ by over half.", "The gradients are those of the magnetic state, whose order, uneven filling of the orbitals or slight distortion can give a site a gradient or an asymmetry that the structure's symmetry forbids. Where it makes a site's atoms differ, the largest is given. An NQR line leaves out the hyperfine field of that order, which would split it.", "The remaining notes are on the crystal's structure and ground state.", "The magnetic orders were compared without spin–orbit coupling, which is strong on Ru, and can change which is lowest."], "caution": "Some of these results are doubtful; see the notes after them.", "values": {"sites": {"Ca": {"Vzz_1e21_V_per_m2": 0.91, "asymmetry": 0.56, "isotope": "43Ca", "quadrupole_coupling_size_MHz": 0.894, "highest_NQR_line_MHz": 0.185}, "Ru": {"Vzz_1e21_V_per_m2": 0.92, "asymmetry": 0.02, "isotope": "101Ru", "quadrupole_coupling_size_MHz": 10.3, "highest_NQR_line_MHz": 3.08}, "In": {"Vzz_1e21_V_per_m2": -9.43, "asymmetry": 0.44, "Vzz_axis": "along c", "isotope": "115In", "quadrupole_coupling_size_MHz": 176, "highest_NQR_line_MHz": 28.9}, "Sn": {"Vzz_1e21_V_per_m2": -9.85, "asymmetry": 0.01}}}, "structure": {"cell": {"a": 7.8, "c": 4.302}, "sites": [["Ca", "3f", 0.3948, 0, 0], ["Ru", "1a", 0, 0, 0], ["In", "3g", 0.7658, 0, 0.5], ["Sn", "2d", "1/3", "2/3", 0.5]], "relaxed_in": "r²SCAN", "starting_structure": "a calculated one from the Alexandria database"}, "ground_state": {"method": "r²SCAN", "program": "dft", "energy_above_hull_meV_per_atom": 98, "magnetic_order": "antiferromagnetic", "kind_of_order_is_decided_in_this_method": false}, "notes_on_the_results": {"notes": ["By Löwdin's projections, In's p orbital along the axis of Vzz holds 0.80 electrons, and the two across it 0.66 each on average. These counts move charge from anions to cations, so they compare only between sites with like neighbours, and to about 0.03 electron. In our tests an imbalance of under 0.2 electron followed the gradient poorly.", "At Ca, Ru and Sn, a coarser mesh of k-points may change the gradient by up to a quarter, or by 0.04 × 10²¹ V/m² where it is small.", "The remaining notes are on the crystal's structure and ground state.", "The magnetic order is undecided, since the lowest states are too close to rank with confidence. DFT often gives a metal weak moments that the real one lacks, so this one's may not be real."]}, "run_times": {"this_property": ["r²SCAN single point with electric field gradients, 2 runs (18 atoms, spin-polarised): 85 s (210 k-points) and 2.5 min (416 k-points) on 16 vCPUs (AMD EPYC).", "r²SCAN single point (18 atoms, 288 k-points, spin-polarised): 2.8 min on 16 vCPUs (AMD EPYC).", "Together these used 1.8 vCPU-hours."]}}